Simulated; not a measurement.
{"formula": "KMnP", "space_group": "P4/nmm", "property": "magnetic ordering temperature, exchange couplings and magnons", "method": {"name": "r²SCAN linear response, with a classical Monte Carlo", "program": "The DFT code and UppASD 6.0.2"}, "notes": ["The spins are turned slightly, with all the electrons free to relax, and the energy is mapped on E = −Σ J e·e over pairs of unit vectors, so a positive J favours parallel spins.", "The magnons are from linear spin-wave theory without anisotropy.", "The Curie–Weiss temperature is much rougher than an ordering temperature, and can have the wrong sign where couplings compete.", "A coupling's neighbours are the number of such pairs that an atom of its first site has, on average.", "With the same couplings, quantum spins S would have mean-field and Curie–Weiss temperatures (S + 1)/S times as large as these classical ones.", "The remaining notes are on the crystal's structure and ground state.", "r²SCAN can choose the wrong magnetic order, or give one to a crystal that really has none."], "caution": "Some of these results are doubtful; see the notes after them.", "values": {"neel_temperature_K": 331, "mean_field_temperature_K": 1110, "curie_weiss_temperature_K": -2300, "model_keeps_the_order": true, "magnon_bandwidth_meV": 128, "fastest_magnon_speed_km_per_s": 35, "slowest_magnon_speed_km_per_s": 7.6, "mean_spins_with_what_they_induce_μB": {"Mn": 4.54}, "chief_couplings": [{"pair": "Mn–Mn", "distance_Å": 2.98, "neighbours": 4, "spins": "opposed", "J_meV": -109.5}, {"pair": "Mn–Mn", "distance_Å": 4.22, "neighbours": 4, "spins": "parallel", "J_meV": -38.9}, {"pair": "Mn–Mn", "distance_Å": 5.96, "neighbours": 4, "spins": "parallel", "J_meV": 1.0}, {"pair": "Mn–Mn", "distance_Å": 9.73, "neighbours": 8, "spins": "opposed", "J_meV": -0.18}]}, "structure": {"origin_choice": 2, "cell": {"a": 4.215, "c": 7.688}, "sites": [["K", "2c", 0.25, 0.25, 0.3531], ["Mn", "2a", 0.75, 0.25, 0], ["P", "2c", 0.25, 0.25, 0.8256]], "relaxed_in": "r²SCAN", "starting_structure": "a measured one from the Crystallography Open Database"}, "ground_state": {"method": "r²SCAN", "program": "dft", "energy_above_hull_meV_per_atom": 0, "magnetic_order": "antiferromagnetic"}, "notes_on_the_results": {"notes": ["In this calculation it is an insulator.", "All of one atom's couplings add up to: Mn +288 meV. In such a sum each counts as positive where it favours this order. The model fades them out between 7 and 14 Å, and each sum is of the faded ones, though the chief couplings are given whole. In the model, parallel spins lie 441 meV per spin above this order, with the structure held.", "In the model this order is stable against every small turn, so no spiral, canting or other order lies lower.", "In one direction its order has next to no stiffness, since its layers or chains are hardly coupled or since couplings cancel, and a lone layer or chain of such spins never quite orders. So the Monte Carlo's figure is only an estimate: the temperature at which the order spreads across the finite sample that was simulated, or across one of its layers. Whether and where the real crystal orders would depend on its anisotropy and on quantum fluctuations, which are left out. Couplings that oppose this order cancel 35% of those that favour it. The Monte Carlo's figure is sensitive to errors in that share.", "The response is on a k-mesh of 98 points, with a smearing of 0.05 eV.", "For Cr, Mn, Fe and Ni, r²SCAN's couplings are usually too strong (judging by Alaei et al., arXiv:2504.15764). Classical spins order too low, which partly hides that in the temperature.", "The remaining notes are on the crystal's structure and ground state.", "Without a U, the gap in r²SCAN of a compound with moments on an open d shell can be several times too narrow."]}, "run_times": {"this_property": ["r²SCAN single point (12 atoms, 50 k-points, spin-polarised, light settings): 6 s on 4 vCPUs (AMD EPYC).", "r²SCAN single point with exchange couplings (12 atoms, 98 k-points, spin-polarised): 71 s on 16 vCPUs (Intel Xeon).", "UppASD, classical Heisenberg Monte Carlo temperature scan with the model's ground state and spin waves (4 spins and 316 couplings per cell, supercells of some thousands of spins): 5.0 min on 2 vCPUs (AMD EPYC).", "Together these used 29 vCPU-minutes."]}}